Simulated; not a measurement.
{"formula": "Mg5Pd2ZnIn2", "space_group": "P4/mbm", "property": "electric field gradients and quadrupole couplings", "method": {"name": "r²SCAN", "program": "our DFT code", "known_error": "In our tests on 74 crystals, 83 quadrupole couplings of various elements lay typically 10% from the measured ones, and within 25% four times in five, though small ones can be far off."}, "notes": ["The gradients are for atoms at rest. Vzz is the tensor's principal value of largest size. A coupling is the size of eQVzz/h, for the isotope's tabulated quadrupole moment Q (Stone, IAEA, INDC(NDS)-0833, 2021). A site's number counts its element's sites in the structure's order.", "Spin–orbit coupling is left out, which can move the gradients at and beside In. In our tests it moved some heavy elements' by next to nothing, and Bi's in Bi₂Se₃ by over half.", "The gradient at Pd is what is left of large parts that cancel. In our repeats of gradients over 0.3 × 10²¹ V/m² that passed our other checks, our DFT code's and VASP's sizes differed by over a quarter at 3 of 36 sites of Pd and 12 of 55 of Pt."], "caution": "Some of these results are doubtful; see the notes after them.", "values": {"sites": {"Mg1": {"Vzz_1e21_V_per_m2": 2.23, "asymmetry": 0.13, "isotope": "25Mg", "quadrupole_coupling_size_MHz": 10.7, "highest_NQR_line_MHz": 3.21}, "Mg2": {"Vzz_1e21_V_per_m2": 0.89, "asymmetry": 0.39, "isotope": "25Mg", "quadrupole_coupling_size_MHz": 4.29, "highest_NQR_line_MHz": 1.25}, "Pd": {"Vzz_1e21_V_per_m2": 3.12, "asymmetry": 0.45, "isotope": "105Pd", "quadrupole_coupling_size_MHz": 49.8, "highest_NQR_line_MHz": 14.4}, "Zn": {"Vzz_1e21_V_per_m2": -4.5, "asymmetry": 0.0, "isotope": "67Zn", "quadrupole_coupling_size_MHz": 13.3, "highest_NQR_line_MHz": 3.98}, "In": {"Vzz_1e21_V_per_m2": -13.0, "asymmetry": 0.05, "Vzz_axis": "at right angles to c (towards a neighbouring Pd)", "isotope": "115In", "quadrupole_coupling_size_MHz": 243, "highest_NQR_line_MHz": 40.5}}}, "structure": {"cell": {"a": 9.739, "c": 4.119}, "sites": [["Mg", "2c", 0, 0.5, 0.5], ["Mg", "8j", 0.0774, 0.2031, 0.5], ["Pd", "4g", 0.379, 0.879, 0], ["Zn", "2a", 0, 0, 0], ["In", "4g", 0.173, 0.673, 0]], "relaxed_in": "r²SCAN", "starting_structure": "a calculated one from the Alexandria database"}, "ground_state": {"method": "r²SCAN", "program": "our DFT code", "energy_above_hull_meV_per_atom": 105, "magnetic_order": "none"}, "notes_on_the_results": {"notes": ["Among the atoms of In, Vzz lies along 2 different directions.", "By Löwdin's projections, In's p orbital along the axis of Vzz holds 1.08 electrons, and the two across it 1.00 each on average. These counts move charge from anions to cations, so they compare only between sites with like neighbours, and to about 0.03 electron. In our tests an imbalance of under 0.2 electron followed the gradient poorly.", "At Mg1, Mg2, Pd and Zn, a coarser mesh of k-points may change the gradient by up to a quarter, or by 0.04 × 10²¹ V/m² where it is small."]}, "run_times": {"this_property": ["Our DFT code, r²SCAN single point with electric field gradients, 2 runs (20 atoms): 9 s (216 k-points) and 13 s (500 k-points) on 16 vCPUs (AMD EPYC).", "Our DFT code, r²SCAN single point (20 atoms, 216 k-points): 13 s on 16 vCPUs (AMD EPYC).", "Together these used 9.3 vCPU-minutes."]}}